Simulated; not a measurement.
{"formula": "YbPtAl", "space_group": "Pnma", "property": "orbital make-up of the electronic states", "method": {"name": "r²SCAN, with Löwdin's projections of the states", "program": "our DFT code", "known_error": "In our tests on 61 crystals, our DFT code and VASP agreed within 0.05 eV on a centre and 1 point on a share nine times in ten, but another choice of orbitals often changes a share by 10 to 60% of itself, and typically moves a centre by 0.1 eV, or by 0.3 for an early metal's d and 0.7 for a metal's p."}, "notes": ["Our DFT code projects the states on free atoms' orbitals, made orthogonal by Löwdin's method, and our own script averages over energy, so counts and shares are approximate.", "A shell's centre is the mean energy of the middle 80% of its filled states, over all its element's atoms, and its marks are the means around their 10% and 90% points. Its count includes its share of the bonds, so a formally empty shell has one too.", "Energies are from the Fermi level, and states are counted down to −12 eV, or −17 for Yb 5d and Al 3p. A shell may have gaps between its marks, so its centre is a mean and needn't be a level. Weight in a distant band can pull a mark far out, and the centre too.", "Densities of states are of both spins, and are converged to about 5%, except beside narrow peaks and in dips. Those at the Fermi level are averaged over about 0.1 eV, so beside a steep edge they take in its tail.", "The rest of the states lies in shells that aren't named, such as most elements' outer s, or in no orbital, as between the atoms. Most metals' empty p shells aren't projected on, so their neighbours' counts and shares take in part of that weight.", "The d shell of Yb is wide enough to take in part of the neighbours' states, so its weight in the filled states and at the Fermi level can be too high.", "These states are calculated without spin–orbit coupling, which would split Pt 5d and Yb 4f.", "The remaining notes are on the crystal's structure and ground state.", "r²SCAN binds trivalent Yb too weakly, by about 0.6 eV for each Yb atom beyond its usual error, and divalent YbCl₂ by 0.4, in our tests against measurement. It also puts Yb's filled 4f levels too high, which narrows the gap of a compound of divalent Yb or closes it."], "caution": "The crystal's structure or ground state is in some doubt; see the notes after the results.", "values": {"filled_shells": {"Yb 5d": {"electrons_per_atom": 1.9, "centre_eV": -3.4, "lower_mark_eV": -6.8, "upper_mark_eV": -0.5}, "Yb 4f": {"electrons_per_atom": 13.7, "centre_eV": -0.34, "lower_mark_eV": -0.5, "upper_mark_eV": -0.3}, "Pt 5d": {"electrons_per_atom": 9.0, "centre_eV": -3.84, "lower_mark_eV": -4.9, "upper_mark_eV": -2.7}, "Al 3p": {"electrons_per_atom": 2.0, "centre_eV": -3.24, "lower_mark_eV": -6.3, "upper_mark_eV": -0.5}}, "states_at_the_fermi_level_per_eV_per_atom": 0.93, "mean_states_per_eV_per_atom_in_ranges_from_the_fermi_level": {"−1.5 to 0 eV": 3.41, "−0.3 to 0 eV": 4.87, "0 to 0.3 eV": 0.65, "0 to 1.5 eV": 0.51}, "shares_at_the_fermi_level_percent": {"Yb 4f": 49, "Al 3p": 19, "Yb 5d": 17, "Pt 5d": 8, "the rest": 7}, "states_at_the_fermi_level_per_eV_per_atom_of_its_element": {"Yb 5d": 0.48, "Yb 4f": 1.36, "Pt 5d": 0.22, "Al 3p": 0.53}}, "structure": {"cell": {"a": 6.96, "b": 4.273, "c": 7.803}, "sites": [["Yb", "4c", 0.0279, 0.25, 0.1776], ["Pt", "4c", 0.2781, 0.25, 0.8795], ["Al", "4c", 0.1419, 0.25, 0.5627]], "relaxed_in": "r²SCAN", "starting_structure": "a calculated one from the Materials Project"}, "ground_state": {"method": "r²SCAN", "program": "our DFT code", "energy_above_hull_meV_per_atom": 0, "magnetic_order": "none"}, "notes_on_the_results": {"notes": ["Within 1.5 eV of the Fermi level the density of states, per eV and atom and averaged over about 0.1 eV, is highest (18.82) at −0.35 eV. It stays above half of that from −0.42 to −0.23 eV. Within 1.5 eV of the Fermi level it is lowest (0.26) at the lower end of that range.", "The remaining notes are on the crystal's structure and ground state.", "Learned potentials relaxed some other structures of this formula and put them higher, and DFT didn't calculate them, so one may still be lower.", "Spin–orbit coupling takes the ground state's density of states at the Fermi level from 0.93 to 1.82 per eV per atom. So large a change may come from a sharp peak, and is then unreliable."]}, "run_times": {"this_property": ["Our DFT code, r²SCAN single point with density of states (12 atoms, 200 k-points, 1,350-point k-mesh for the density of states): 52 s on 16 vCPUs (AMD EPYC)."]}}